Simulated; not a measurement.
{"material": "amorphous SiO₂/largely crystalline HfO₂ with an oxide layer of Eu, at 3.6×10¹⁴ cations/cm²", "family": "thinner and thicker dipole layers between amorphous silica and largely crystalline hafnia", "design": {"dopant": "Eu", "codopant": null, "share": 50, "cations": 4}, "added_cations_1e14_per_cm2": {"Eu": 3.63}, "method": "Learned potentials made this structure. NEP89 quenched the two films, and PET-MAD relaxed them, and then, with every mass set to 25 u, melted the middle of the stack at 5000 K, held it at 3200 K for 4.5 ps, cooled it to 1400 K in 9 ps and then to 100 K, and relaxed it. r²SCAN in VASP at 420 eV (PAW, Γ point, dipole correction) then relaxed it for up to 12 steps, towards 0.12 eV/Å. Atoms tagged 0 stayed where the potentials put them, and those tagged 2 moved as one body. A threshold shift is the vacuum step of a blank, which is the same stack with a layer of HfO₂, less this stack's. The learned potential is poor for open 4f shells, so it melted Y in place of Eu, and only the DFT relaxation tells the two apart. There Eu is trivalent, with its 4f electrons held in the core, so their levels are left out of the gap. Our DFT code has no PAW file of Eu, Gd or Yb with 4f in the core, so VASP calculated these cells. The undoped ones are our DFT code's. The blank's layer has as many cations as this one. What HSE06 adds to the blank is taken from a blank with eight. No cell was tested for whether bonds still join the silica to the hafnia.", "check_against_measurements": "At this dose the method failed its check. With La, Al and Y, mean shifts from the blank were 0.165 V off, where predicting no shift gives 0.166, though the three came out in the measured order. From the stack with no layer, which wasn't the check's zero, they were 0.05 V off. The measured values were interpolated or scaled from other doses, and the other elements and quantities are unchecked at this one. No measured shift was compared for Eu.", "limits": "There is no silicon channel, gate metal or fixed charge, and the layer was put at the interface by hand. The potentials have no explicit long-range electrostatics. PET-MAD's energies favour large dipoles more than r²SCAN's do, so it probably exaggerates differences between layers. The slab's free faces can set its gap. The melt's height is fixed by an assumed volume for each oxide, which the added thickness mostly repeats.", "note": "This is one small glass. Its step scatters from glass to glass by 0.6 to 1.2 V, depending on the layer, so only the mean of many is a prediction. A state's shares are of its weight inside VASP's PAW spheres, and another division would give other shares.", "zero_of_the_shifts": "The blank only adds HfO₂ to HfO₂, which should shift nothing, yet its vacuum step lies 0.21 ± 0.05 V from that of the stack with no layer, for an unknown cause. So the zero of these shifts is unsure by about that much, and those from the blank were mostly more negative than the measured ones.", "threshold_shift_of_all_cells_V": {"mean": -0.26, "standard_error": 0.078, "cells": 127, "mean_from_the_stack_with_no_layer": -0.049}, "r2SCAN": {"vacuum_step_hafnia_less_silica_eV": -0.442, "slab_gap_eV": 3.259, "highest_filled_state_shares": {"Si": 0.0, "O": 0.91, "Hf": 0.07, "Eu": 0.02}, "lowest_empty_state_shares": {"Si": 0.03, "O": 0.17, "Hf": 0.23, "Eu": 0.58}, "threshold_shift_V": -0.739, "largest_force_left_eV_per_angstrom": 0.07, "dopants": {"Eu": {"effective_coordination_number": 5.46, "oxygen_bond_angstrom": 2.299, "share_of_its_oxygens_on_Si": 0.44, "share_of_its_oxygens_on_Hf": 0.92}}, "Si_O_Si_bridges": 38, "oxygens_on_one_Si": 20, "O_O_bonds": 0}, "structure_from_the_learned_potentials": {"cell_angstrom": [10.5, 10.5, 28.0], "elements": "Si O O O O O O O O O Si Si O Si O O O O O Si O O Si Si Si O O Si O O O O O Si Si Si Si O O O Si O Si O O Si O Si O O O O O O O Si Si O O Si O Si Si O O Si O O O O O Si Hf Hf O Hf Hf O O O Hf O Hf O O O O O O O O O O O Hf Hf O O O O O O O O O O O Hf O O O Hf O Hf Hf O Hf O O Hf O Hf Hf O O Hf O O Hf O O Hf Hf O Hf O O O Hf O Hf O O Hf O Eu Eu Eu O Eu O O O O", "tags": "0100100000001111101000011001101000111101010101101010101100100110000111101112121222122222222111221122211212211212121112121222111221112121111212211111111111", "positions_angstrom": [[1.001, 0.464, 6.26], [0.64, 9.309, 10.29], [0.733, 9.462, 5.634], [10.414, 1.648, 5.919], [9.588, 9.816, 13.369], [9.079, 9.995, 8.597], [3.467, 5.588, 7.472], [7.79, 6.24, 5.272], [2.524, 7.428, 5.647], [0.857, 7.606, 7.585], [3.625, 1.691, 6.724], [9.263, 5.832, 5.855], [1.109, 3.101, 11.2], [8.746, 0.75, 13.306], [5.487, 3.534, 14.992], [6.829, 4.043, 12.034], [7.382, 6.615, 11.535], [1.061, 4.887, 7.822], [2.29, 8.984, 16.497], [0.24, 6.236, 8.215], [2.949, 3.075, 7.211], [9.174, 3.035, 7.952], [0.988, 7.881, 5.983], [7.848, 5.073, 11.232], [2.268, 4.226, 11.202], [4.939, 6.402, 5.324], [7.831, 2.153, 5.894], [2.494, 7.915, 15.271], [0.001, 6.389, 9.783], [4.55, 7.909, 7.404], [9.662, 1.864, 12.528], [6.599, 3.22, 7.952], [0.977, 0.293, 7.866], [2.572, 4.368, 8.085], [0.36, 1.731, 11.473], [0.086, 10.356, 9.175], [0.031, 6.085, 11.361], [7.311, 8.97, 10.451], [10.41, 6.859, 5.262], [8.742, 6.213, 14.557], [3.802, 6.824, 6.439], [8.017, 2.378, 10.143], [9.294, 2.764, 6.328], [7.786, 4.849, 9.642], [5.089, 1.95, 6.056], [6.328, 7.785, 10.988], [2.84, 4.267, 9.679], [7.906, 3.385, 8.929], [3.376, 3.554, 12.155], [3.947, 0.714, 7.957], [7.168, 8.276, 15.302], [9.305, 6.053, 7.479], [10.416, 1.221, 10.032], [6.349, 5.993, 7.434], [1.525, 5.571, 11.692], [6.92, 9.329, 16.479], [7.565, 9.588, 8.928], [6.233, 4.165, 5.497], [10.182, 7.436, 12.174], [6.339, 5.727, 5.827], [6.504, 0.295, 8.702], [4.956, 0.567, 9.222], [4.88, 7.066, 13.566], [2.498, 0.951, 5.812], [7.126, 8.416, 7.909], [6.422, 2.822, 6.365], [9.533, 4.225, 5.602], [9.378, 4.993, 11.732], [5.539, 7.193, 9.726], [8.235, 1.438, 14.621], [4.307, 10.164, 10.387], [5.906, 7.376, 8.139], [1.908, 8.727, 18.453], [8.892, 0.506, 18.618], [5.601, 8.115, 12.417], [8.83, 7.136, 22.309], [8.978, 7.738, 18.608], [1.826, 8.39, 20.725], [3.744, 9.379, 19.14], [1.83, 0.416, 20.919], [3.579, 9.802, 21.208], [5.329, 8.39, 20.726], [1.731, 2.688, 18.634], [0.082, 5.986, 22.732], [3.579, 3.18, 22.68], [8.829, 5.664, 20.923], [0.079, 8.426, 22.681], [5.328, 3.14, 20.723], [7.075, 3.178, 22.679], [7.079, 8.429, 22.684], [3.58, 0.739, 22.733], [6.081, 6.112, 14.153], [5.623, 8.838, 17.349], [0.532, 7.209, 18.278], [3.58, 4.551, 21.208], [0.079, 9.801, 21.211], [3.026, 1.305, 18.352], [6.325, 0.299, 16.177], [0.08, 3.178, 22.677], [7.078, 0.739, 22.738], [1.83, 3.141, 20.723], [8.727, 6.179, 17.418], [10.395, 1.889, 18.703], [3.58, 5.989, 22.735], [5.223, 2.04, 12.858], [8.828, 8.391, 20.726], [5.331, 0.415, 20.919], [0.724, 9.175, 12.376], [7.058, 10.445, 19.222], [5.328, 5.665, 20.92], [2.059, 6.478, 15.873], [7.079, 9.801, 21.213], [4.059, 7.884, 14.679], [1.831, 7.136, 22.307], [5.177, 7.553, 18.739], [3.383, 4.384, 19.028], [7.387, 5.935, 15.933], [8.828, 0.414, 20.924], [4.073, 5.92, 12.784], [5.33, 1.886, 22.307], [7.808, 4.048, 16.219], [8.829, 1.887, 22.308], [5.329, 7.136, 22.309], [7.078, 5.99, 22.733], [8.144, 1.875, 17.459], [6.684, 1.957, 11.494], [7.109, 7.385, 19.115], [0.08, 0.739, 22.734], [1.83, 1.888, 22.306], [3.147, 7.016, 18.474], [10.45, 9.598, 19.037], [5.305, 4.177, 18.399], [7.078, 4.552, 21.208], [7.106, 4.35, 19.161], [0.08, 4.552, 21.208], [5.133, 1.952, 10.146], [5.557, 5.889, 17.397], [0.358, 4.607, 19.08], [1.793, 5.646, 17.75], [1.832, 5.666, 20.916], [5.088, 4.196, 13.27], [3.575, 8.43, 22.678], [8.828, 3.14, 20.724], [6.875, 2.285, 15.878], [7.506, 0.395, 12.322], [5.018, 0.493, 18.222], [9.0, 3.848, 18.17], [8.223, 7.786, 13.465], [5.478, 2.523, 17.441], [3.59, 1.29, 11.725], [1.665, 3.798, 17.009], [8.395, 9.315, 17.31], [1.447, 0.67, 12.163], [1.742, 8.492, 13.886]]}, "structure_after_r2SCAN": {"cell_angstrom": [10.5, 10.5, 28.0], "elements": "Si O O O O O O O O O Si Si O Si O O O O O Si O O Si Si Si O O Si O O O O O Si Si Si Si O O O Si O Si O O Si O Si O O O O O O O Si Si O O Si O Si Si O O Si O O O O O Si Hf Hf O Hf Hf O O O Hf O Hf O O O O O O O O O O O Hf Hf O O O O O O O O O O O Hf O O O Hf O Hf Hf O Hf O O Hf O Hf Hf O O Hf O O Hf O O Hf Hf O Hf O O O Hf O Hf O O Hf O Eu Eu Eu O Eu O O O O", "tags": "0100100000001111101000011001101000111101010101101010101100100110000111101112121222122222222111221122211212211212121112121222111221112121111212211111111111", "positions_angstrom": [[1.001, 0.464, 6.26], [0.637, 9.352, 10.307], [0.733, 9.462, 5.634], [10.414, 1.648, 5.919], [9.704, 9.945, 13.378], [9.079, 9.995, 8.597], [3.467, 5.588, 7.472], [7.79, 6.24, 5.272], [2.524, 7.428, 5.647], [0.857, 7.606, 7.585], [3.625, 1.691, 6.724], [9.263, 5.832, 5.855], [1.276, 3.077, 11.207], [8.85, 0.867, 13.314], [5.703, 3.69, 14.988], [6.906, 4.092, 12.043], [7.411, 6.645, 11.505], [1.061, 4.887, 7.822], [2.485, 9.303, 16.52], [0.24, 6.236, 8.215], [2.949, 3.075, 7.211], [9.174, 3.035, 7.952], [0.988, 7.881, 5.983], [7.912, 5.115, 11.228], [2.367, 4.266, 11.203], [4.939, 6.402, 5.324], [7.831, 2.153, 5.894], [2.651, 8.202, 15.321], [0.03, 6.404, 9.784], [4.55, 7.909, 7.404], [9.687, 1.959, 12.426], [6.599, 3.22, 7.952], [0.977, 0.293, 7.866], [2.572, 4.368, 8.085], [0.414, 1.763, 11.424], [0.085, 10.372, 9.177], [0.097, 6.134, 11.374], [7.335, 8.997, 10.456], [10.41, 6.859, 5.262], [8.922, 6.455, 14.592], [3.802, 6.824, 6.439], [8.007, 2.364, 10.133], [9.294, 2.764, 6.328], [7.83, 4.848, 9.642], [5.089, 1.95, 6.056], [6.35, 7.811, 10.985], [2.892, 4.293, 9.663], [7.906, 3.385, 8.929], [3.526, 3.671, 12.136], [3.947, 0.714, 7.957], [7.371, 8.522, 15.395], [9.305, 6.053, 7.479], [10.464, 1.281, 9.977], [6.349, 5.993, 7.434], [1.588, 5.593, 11.683], [7.173, 9.614, 16.55], [7.565, 9.588, 8.928], [6.233, 4.165, 5.497], [10.283, 7.496, 12.176], [6.339, 5.727, 5.827], [6.504, 0.295, 8.702], [4.963, 0.583, 9.238], [4.989, 7.206, 13.648], [2.498, 0.951, 5.812], [7.126, 8.416, 7.909], [6.422, 2.822, 6.365], [9.533, 4.225, 5.602], [9.438, 5.046, 11.742], [5.553, 7.208, 9.729], [8.404, 1.669, 14.59], [4.302, 10.183, 10.401], [5.906, 7.376, 8.139], [2.157, 9.048, 18.499], [9.192, 0.824, 18.642], [5.648, 8.188, 12.406], [9.1, 7.512, 22.336], [9.237, 8.057, 18.667], [2.096, 8.766, 20.752], [3.97, 9.714, 19.185], [2.099, 0.791, 20.946], [3.849, 10.178, 21.235], [5.599, 8.766, 20.754], [1.983, 3.041, 18.697], [0.352, 6.362, 22.759], [3.849, 3.555, 22.707], [9.099, 6.039, 20.95], [0.349, 8.802, 22.708], [5.597, 3.515, 20.75], [7.345, 3.554, 22.706], [7.348, 8.804, 22.711], [3.85, 1.115, 22.76], [6.266, 6.358, 14.211], [5.876, 9.152, 17.432], [0.782, 7.534, 18.354], [3.849, 4.927, 21.235], [0.349, 10.176, 21.238], [3.277, 1.678, 18.397], [6.602, 0.587, 16.22], [0.35, 3.553, 22.704], [7.348, 1.114, 22.765], [2.099, 3.516, 20.75], [8.967, 6.523, 17.446], [10.668, 2.217, 18.783], [3.85, 6.364, 22.762], [5.312, 2.149, 12.919], [9.098, 8.766, 20.754], [5.601, 0.79, 20.946], [0.798, 9.23, 12.396], [7.37, 10.786, 19.256], [5.598, 6.041, 20.947], [2.217, 6.782, 15.943], [7.348, 10.177, 21.24], [4.213, 8.128, 14.711], [2.1, 7.511, 22.334], [5.429, 7.869, 18.809], [3.642, 4.741, 19.061], [7.609, 6.258, 16.014], [9.098, 0.79, 20.951], [4.158, 6.021, 12.952], [5.6, 2.262, 22.334], [7.975, 4.367, 16.258], [9.099, 2.262, 22.335], [5.598, 7.512, 22.336], [7.347, 6.365, 22.76], [8.478, 2.15, 17.422], [6.737, 2.003, 11.55], [7.368, 7.71, 19.148], [0.35, 1.114, 22.761], [2.1, 2.263, 22.333], [3.406, 7.361, 18.486], [10.729, 9.94, 19.057], [5.568, 4.491, 18.465], [7.348, 4.927, 21.235], [7.357, 4.706, 19.207], [0.35, 4.927, 21.234], [5.19, 1.946, 10.196], [5.806, 6.206, 17.471], [0.648, 4.96, 19.139], [2.042, 5.974, 17.826], [2.102, 6.041, 20.944], [5.202, 4.299, 13.298], [3.845, 8.805, 22.705], [9.098, 3.516, 20.752], [7.152, 2.566, 15.92], [7.565, 0.447, 12.403], [5.294, 0.828, 18.286], [9.27, 4.175, 18.202], [8.241, 7.968, 13.427], [5.811, 2.863, 17.493], [3.63, 1.312, 11.839], [1.892, 4.139, 17.069], [8.651, 9.603, 17.364], [1.443, 0.688, 12.153], [1.881, 8.705, 13.914]]}, "run_times": ["melt and quench of 2 cells with the learned potential PET-MAD, 64 runs (154 atoms): 1,886 to 5,614 s each on 4 vCPUs (AMD EPYC, Intel Xeon).", "r²SCAN relaxation in VASP, 127 runs (154 atoms): 874 to 3,984 s each on 16 vCPUs (AMD EPYC, Intel Xeon).", "HSE06 single point in VASP, 4 runs (154 atoms): 1,485 to 1,872 s each on 16 vCPUs (AMD EPYC, Intel Xeon)."]}